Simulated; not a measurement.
{"property": "core-level binding energies and their shifts (XPS)", "surface": "β-Si₃N₄(0001) with 6.0 OH and 6.0 NH per nm²", "species": "Ti(NMe2)4 (tetrakis(dimethylamido)titanium), after a reaction on the surface. It has become C8H25N4Ti (with H from the slab, bonded to the surface's O). Within the slab 1 O–H bond opened.", "structure_from": "r²SCAN+rVV10 in our DFT code relaxed it, after a search with a learned potential. That search was for the whole adsorbate and met this product on the way, so other products may lie lower, and the barrier to it wasn't calculated. In that functional it lies at -1.60 eV from the clean slab and the free adsorbate.", "series": ["Core levels of the products of the adsorption of the compounds M(NMe2)4 on β-Si₃N₄(0001) with 6.0 OH and 6.0 NH per nm², changing the central atom M", "Core levels of the products of the adsorption of Ti(NMe2)4 on β-Si₃N₄(0001), changing how the surface is ended"], "slab": "The slab was cut from the bulk crystal, with five atomic planes. Its lowest layers are held at the bulk's places, and their cut bonds are capped with H. Its top was annealed with the learned potential PET-MAD-S 1.6, and r²SCAN+rVV10 then chose among several forms. Here its cell has 45 Si, 64 N, 60 H, 9 O, Ti and 8 C in all, on 1.50 nm², which makes 0.67 of the added species per nm². The crystal's own narrow channels run straight through the slab, to its held back. Its lowest empty level lies at its back. The clean face is metastable, as a rearranged form of a slab of 150 atoms lies about 5.2 eV lower in r²SCAN+rVV10.", "definition": "A binding energy is the energy that takes one electron out of that atom's core shell, with the other electrons relaxed and the nuclei held, as in the main line of an X-ray photoelectron spectrum (XPS). It counts from the clean face's vacuum level, with the substrate's own lines held where they are on the clean face, as spectra are aligned in practice. A measured spectrum counts from the sample's Fermi level, and so lies several eV lower, so it's the distances between the lines here, the substrate's included, that compare with one. A shift is this line less the other, so that a positive one is a higher binding energy. Its initial-state part is the change in the depth of the shell's Kohn–Sham level without a hole, and its final-state part is the rest, which is negative where the hole is better screened. Satellites, multiplets and vibrations are left out.", "method": "Plane-wave PAW DFT in VASP 6.6.1, in r²SCAN, HSE06 and PBEsol, all on that one structure, with a cutoff of 450 eV, real-space projectors, Gaussian smearing of 0.05 eV, the Γ point, and the Coulomb kernel cut off across the vacuum. The PAW files are Si_GW, N_GW, H, O, Ti_sv and C. Each energy is the difference of two self-consistent total energies, with and without the hole (ΔSCF). The hole is spherical and has no spin, and the rest of the core is frozen. The runs have no spin. The electron leaves the slab. Our own classical correction turns the thin slab, with a hole in every cell, into a thick solid with one hole. It treats the hole as a charge in a layered dielectric (after Komsa and Pasquarello, Phys. Rev. Lett. 110, 095505, 2013), whose permittivity is the slab's own answer to a field in r²SCAN. With a hole the bands' fillings are held, with few or no empty bands, so VASP's warnings of too few bands and of their order are expected. The energy is minimised until a step gains under 3 meV, or for at most 16 steps (twice, if those still gain over 30), in PBEsol from the ground state's orbitals, and then in each other functional from the last one's. That aims at the state which grows out of the ground state, though where the hole pulls an empty level down, electrons can drift into it. Charges are Bader's, from critic2, and count the hole's own. They're only a rough guide to a shift, since a hole makes its atom's basin swell, and the border between two atoms of one element moves easily. So a species' gain of Bader electrons overstates what the hole draws from the slab, most of all where its atom is bonded to the surface. A bond here is a distance within about 0.4 Å of the sum of two covalent radii.", "scale": "The calculation gives only differences, so each functional is made to match one measured line of each element, which no shift depends on: Ti 2p3/2 at 453.8 eV from the Fermi level in titanium (as given by the X-Ray Data Booklet), with HSE06 made to match r²SCAN on TiCl4 gas instead; N 1s at 405.52 eV in NH3 gas (as given by Jana and Herbert, 2023); C 1s at 290.84 eV in CH4 gas (as given by Wang and Chong, 2025); O 1s at 539.9 eV in H2O gas (as given by Ozaki et al., 2016); Si 2p3/2 at 107.1 eV in SiH4 gas (our estimate from the 107.3 eV that Ozaki et al., 2016 give for Si 2p, which we take for the doublet's centre). ", "known_errors": "Our lab check was on OH, water and small molecules on oxides, half of them on TiO₂. r²SCAN missed 14 measured shifts between two lines of one element in one sample by 0.30 eV on average, or 11% of their mean size (HSE06 by 0.31 eV and PBEsol by 0.29 eV), and by 1.1 at most, and had the right sign in 14 of the 14 of 0.2 eV or more. It missed 4 distances between lines of unlike elements by 0.34 eV on average, or 0.16% (HSE06 by 0.26 eV and PBEsol by 0.53 eV), and by 0.5 at most. That met our own marks. It had no case like this one, with such a species on this sort of substrate, so these values' errors may be larger. A transition metal's own line in a compound is less sure: r²SCAN missed 6 measured shifts of Ti, Cr, Fe and Co between gases by 0.45 eV on average, or 18% (HSE06 by 0.30 eV). The scale of Ti is set in a metallic crystal, and carries over to other materials less well. On such scales r²SCAN's binding energies of gases were off from measurements by -0.1 to +0.1 eV for Sn, -1.2 to -0.3 eV for Ti, -1.1 to -0.3 eV for Cr, +0.3 to +0.4 eV for Fe and +0.2 to +0.9 eV for Co (at most 0.3%), and no other element was tested. A distance between such a line and another element's has that error too, and shifts between like compounds should be surer. On the molecules by which we chose the PAW files, r²SCAN's shifts differed on average from those of all-electron PySCF, whose whole core relaxes, by 0.09 eV for Ti (3%; 3 molecules; 0.10 eV in the final-state part alone), 0.04 eV for N (1%; 8 molecules; 0.02 eV in the final-state part alone), 0.05 eV for C (1%; 10 molecules; 0.03 eV in the final-state part alone), 0.03 eV for O (2%; 8 molecules; 0.05 eV in the final-state part alone) and 0.18 eV for Si (7%; 6 molecules; 0.11 eV in the final-state part alone). In tests on a few insulators and semiconductors, a line moved by 0.03 eV on average and 0.16 at most with the holes twice as far apart, at the same coverage (21 holes, in PBEsol); by 0.03 eV on average and 0.10 at most with a thicker slab (9 holes, in PBEsol); by 0.01 eV on average and 0.08 at most with a finer k-mesh (15 holes, in PBEsol); by 0.03 eV on average and 0.13 at most with a cutoff of 600 eV and exact projectors (9 holes, in r²SCAN). Between our thin slabs of one compound, the distance of the substrate's own lines from each other varies by up to about 0.4 eV (0.7 in SrTiO₃). No shift of a surface species from a free molecule was checked against measurements, and such a one also has the error of the face's vacuum level. The lines are for this coverage, and include the field of the species in the other cells. In three PBEsol tests outside metals, a quarter of the coverage moved a line by 0.14 to 0.37 eV, or 14 to 27% of the species' change to the vacuum level. A line also depends on its structure: bonds 0.02 Å shorter moved one molecule's Hf 4f by 0.22 eV.", "substrate": {"about": "Its own lines are of a hole on one atom near the clean slab's middle, which is only 4 Å under its outermost atoms, moved by their initial-state shifts to the mean of that element's atoms there.", "binding_energy_eV": {"Si 2p3/2": {"r²SCAN": 107.09, "HSE06": 107.14, "PBEsol": 106.93}, "N 1s": {"r²SCAN": 402.82, "HSE06": 402.9, "PBEsol": 402.92}}, "standard_deviation_of_those_atoms'_levels_in_r²SCAN_eV": {"Si": 0.03, "N": 0.1}, "electronic_permittivity_in_the_slab's_middle_in_r²SCAN": 4.0, "change_of_the_vacuum_level_from_the_clean_face's_in_r²SCAN_eV": -0.81}, "lines": [{"line": "Ti 2p3/2", "atom": "Ti1", "which_is": "Ti in C8H25N4Ti, bonded to 4 N, and to O of the surface", "atoms_like_it_with_itself": 1, "bond_lengths_ang": {"N": [1.89, 1.92, 1.98, 2.23], "surface O": [2.1]}, "height_over_the_clean_face's_outermost_heavy_atom_ang": 2.1, "binding_energy_eV": {"r²SCAN": 461.23, "HSE06": 461.24, "PBEsol": 460.91}, "shifts": [{"from": "free Ti(NMe2)4's Ti bonded to 4 N", "eV": {"r²SCAN": 0.66, "HSE06": 0.67, "PBEsol": 0.61}, "initial-state_part_in_r²SCAN_eV": 1.53, "final-state_part_in_r²SCAN_eV": -0.87}], "in_r²SCAN": {"bader_charge_without_and_with_the_hole_e": [2.08, 1.8], "species'_gain_of_bader_electrons_with_the_hole": 0.15, "correction_for_the_hole's_images_already_included_eV": 2.54}}, {"line": "N 1s", "atom": "N2", "which_is": "N in C8H25N4Ti, bonded to 2 C and Ti", "atoms_like_it_with_itself": 3, "bond_lengths_ang": {"C": [1.45, 1.45], "Ti": [1.92]}, "height_over_the_clean_face's_outermost_heavy_atom_ang": 2.0, "binding_energy_eV": {"r²SCAN": 402.91, "HSE06": 402.94, "PBEsol": 403.05}, "shifts": [{"from": "the substrate's own line", "eV": {"r²SCAN": 0.08, "HSE06": 0.04, "PBEsol": 0.13}, "initial-state_part_in_r²SCAN_eV": 0.01, "final-state_part_in_r²SCAN_eV": 0.07}, {"from": "free Ti(NMe2)4's N bonded to 2 C and Ti", "eV": {"r²SCAN": 0.07, "HSE06": 0.05, "PBEsol": 0.05}, "initial-state_part_in_r²SCAN_eV": 0.99, "final-state_part_in_r²SCAN_eV": -0.92}], "in_r²SCAN": {"bader_charge_without_and_with_the_hole_e": [-1.23, -1.18], "species'_gain_of_bader_electrons_with_the_hole": 0.09, "range_of_the_like_atoms'_initial-state_shifts_from_this_one_eV": [-0.26, 0.09], "correction_for_the_hole's_images_already_included_eV": 2.48}}, {"line": "C 1s", "atom": "C3", "which_is": "C in C8H25N4Ti, bonded to 3 H and N", "atoms_like_it_with_itself": 8, "bond_lengths_ang": {"H": [1.09, 1.1, 1.1], "N": [1.44]}, "height_over_the_clean_face's_outermost_heavy_atom_ang": 2.7, "binding_energy_eV": {"r²SCAN": 290.76, "HSE06": 290.78, "PBEsol": 290.72}, "shifts": [{"from": "free Ti(NMe2)4's C bonded to 3 H and N (the mean of 8 such atoms, at 290.83 eV in r²SCAN, which lie from 290.77 to 290.88)", "eV": {"r²SCAN": -0.07, "HSE06": -0.07, "PBEsol": -0.08}, "initial-state_part_in_r²SCAN_eV": 0.77, "final-state_part_in_r²SCAN_eV": -0.84}], "in_r²SCAN": {"bader_charge_without_and_with_the_hole_e": [0.39, -0.74], "species'_gain_of_bader_electrons_with_the_hole": 0.07, "range_of_the_like_atoms'_initial-state_shifts_from_this_one_eV": [-0.12, 0.67], "correction_for_the_hole's_images_already_included_eV": 2.52}}, {"line": "N 1s", "atom": "N4", "which_is": "N in C8H25N4Ti, bonded to H, 2 C and Ti", "atoms_like_it_with_itself": 1, "bond_lengths_ang": {"H": [1.02], "C": [1.47, 1.48], "Ti": [2.23]}, "hydrogen_bonds": ["donated to O, 2.30 Å from the H"], "height_over_the_clean_face's_outermost_heavy_atom_ang": 2.1, "binding_energy_eV": {"r²SCAN": 405.62, "HSE06": 405.72, "PBEsol": 405.64}, "shifts": [{"from": "the substrate's own line", "eV": {"r²SCAN": 2.79, "HSE06": 2.81, "PBEsol": 2.72}, "initial-state_part_in_r²SCAN_eV": 1.97, "final-state_part_in_r²SCAN_eV": 0.82}, {"from": "free Ti(NMe2)4's N bonded to 2 C and Ti", "eV": {"r²SCAN": 2.78, "HSE06": 2.82, "PBEsol": 2.64}, "initial-state_part_in_r²SCAN_eV": 2.95, "final-state_part_in_r²SCAN_eV": -0.17}], "in_r²SCAN": {"bader_charge_without_and_with_the_hole_e": [-1.2, -1.2], "species'_gain_of_bader_electrons_with_the_hole": 0.08, "correction_for_the_hole's_images_already_included_eV": 2.47}}, {"line": "O 1s", "atom": "O5", "which_is": "surface O bonded to Si, and to Ti of the species", "atoms_like_it_with_itself": 1, "bond_lengths_ang": {"Si": [1.6], "species Ti": [2.1]}, "hydrogen_bonds": ["accepted from N, 1.84 Å from the H"], "height_over_the_clean_face's_outermost_heavy_atom_ang": 0.1, "binding_energy_eV": {"r²SCAN": 535.53, "HSE06": 535.53, "PBEsol": 535.62}, "in_r²SCAN": {"bader_charge_without_and_with_the_hole_e": [-1.54, -0.89], "correction_for_the_hole's_images_already_included_eV": 2.27}}], "agreement_of_the_functionals": {"shifts_whose_sign_they_agree_on": 3, "shifts_whose_sign_they_disagree_on": 0, "other_shifts_within_0.1_eV_of_zero_in_one_or_more": 3, "their_mean_span": "0.08 eV, or 7% of the shifts' mean size"}, "clean_face's_top_atoms'_binding_energies_in_r²SCAN_eV": ["O bonded to H and Si, 0.0 Å deep: 537.84", "N bonded to H and 2 Si, 1.4 Å deep: 403.61", "N bonded to 3 Si, 1.2 Å deep: 402.98", "N bonded to 3 Si, 2.8 Å deep: 403.04"], "structure": {"about": "In Å, with z along the outward normal. The atoms with lines are numbered, and the rest of the species and the slab's nearest atoms follow.", "cell_ang": [[13.158, 0.0, 0.0], [-6.579, 11.395, 0.0], [0.0, 0.0, 25.0]], "atoms": ["Ti1 0.00 0.00 0.00", "N2 1.91 -0.13 -0.12", "C3 -0.38 2.92 0.61", "N4 -1.19 -1.89 -0.08", "O5 -0.21 -0.19 -2.08", "H -1.54 -1.95 -1.03", "C -0.34 -3.09 0.13", "C -2.35 -1.95 0.83", "H 0.14 -3.01 1.10", "H -0.96 -3.99 0.10", "H 0.41 -3.17 -0.65", "H -2.93 -2.86 0.64", "H -2.99 -1.09 0.69", "H -1.99 -1.96 1.86", "C 0.90 -1.13 2.68", "N 0.04 -0.21 1.97", "C -0.85 0.41 2.93", "H 0.32 -1.93 3.18", "H 1.62 -1.61 2.02", "H 1.46 -0.62 3.47", "H -1.52 1.12 2.45", "H -0.28 0.95 3.70", "H -1.47 -0.33 3.46", "C 2.44 -1.40 -0.58", "C 2.83 0.59 0.73", "H 1.89 -1.76 -1.45", "H 2.40 -2.19 0.19", "H 3.49 -1.29 -0.86", "H 2.35 1.47 1.16", "H 3.20 -0.03 1.56", "H 3.71 0.93 0.17", "C -2.32 1.59 0.02", "N -0.88 1.67 0.11", "H -2.62 0.62 -0.41", "H -2.81 1.68 1.00", "H -2.72 2.37 -0.63", "H 0.71 2.92 0.60", "H -0.72 3.75 -0.02", "H -0.71 3.12 1.64", "Si -0.63 0.70 -3.34", "H 0.00 -1.90 -2.71", "O 4.64 -0.02 -2.13", "H 3.91 -2.14 -2.81", "O -2.03 3.75 -2.18", "H -3.44 -0.01 -2.37", "O -2.05 -3.87 -2.18", "H -2.64 1.73 -2.85", "H 1.96 0.35 -2.78", "H 3.86 0.55 -2.27", "H -2.84 -3.33 -2.42", "O 2.24 -4.26 -2.08", "H 3.14 -3.92 -2.19", "O -4.31 -0.41 -2.14", "H -2.77 4.37 -2.36", "N -0.03 -2.53 -3.52", "N -0.22 -0.08 -4.87", "N 0.01 2.32 -3.28", "N -2.35 0.97 -3.46", "N 4.24 -2.83 -3.48", "O 2.19 3.41 -2.12", "Si -1.02 -3.89 -3.46", "N 2.40 0.97 -3.46", "Si 0.49 -1.66 -4.88"]}, "run_times": ["the ground state of a slab in VASP, in PBEsol and then r²SCAN and then HSE06, with its answer to a field (187 atoms): 2,923 s on 16 vCPUs (Intel Xeon).", "a core hole of a slab in VASP, in PBEsol and then r²SCAN and then HSE06, 5 runs (187 atoms): 1,036 to 1,560 s each on 16 vCPUs (AMD EPYC, Intel Xeon)."]}